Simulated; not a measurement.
{"formula": "NaV5Se8", "space_group": "Cm", "property": "refractive index and optical absorption", "method": {"name": "r²SCAN by independent particles, moved to HSE06's gap, without excitons, local fields, phonons or spin–orbit coupling", "program": "dft", "known_error": "We have no test on magnets, and in our tests on 54 other crystals with direct gaps over 1.2 eV, it missed the refractive index measured below the gap by 3% on average."}, "notes": ["HSE06 can open a false gap in a magnetic chalcogenide, pnictide or intermetallic compound of V, Cr, Fe, Co or Ni that is really a metal, or make a real gap far too wide: in one of our tests three times the measured one.", "The onsets share the error of HSE06's gap. In our tests on 44 magnetic insulators of 3d metals, HSE06 missed the measured gap, mostly an edge of absorption, by 0.7 eV on average, and was usually too wide.", "Coordinates of k are in the reciprocal axes of the conventional cell.", "The remaining notes are on the crystal's structure and ground state.", "r²SCAN can choose the wrong magnetic order, or give one to a crystal that really has none."], "caution": "Some of these results are doubtful; see the notes after them.", "structure": {"cell": {"a": 18.934, "b": 3.66, "c": 8.848, "beta": 106.43}, "sites": [["Na", "2a", 0, 0, 0], ["V", "2a", 0.1284, 0, 0.465], ["V", "2a", 0.1811, 0, 0.8384], ["V", "2a", 0.4628, 0, 0.5018], ["V", "2a", 0.7581, 0, 0.138], ["V", "2a", 0.8268, 0, 0.5251], ["Se", "2a", 0.0476, 0, 0.6464], ["Se", "2a", 0.2373, 0, 0.3393], ["Se", "2a", 0.3075, 0, 0.0021], ["Se", "2a", 0.395, 0, 0.7042], ["Se", "2a", 0.5494, 0, 0.3046], ["Se", "2a", 0.6318, 0, 0.9805], ["Se", "2a", 0.713, 0, 0.65], ["Se", "2a", 0.8946, 0, 0.3269]], "relaxed_in": "r²SCAN", "starting_structure": "a guess, made by putting other elements into another crystal's structure, and relaxing or resizing it with learned potentials"}, "values": {"refractive_index_at_long_wavelengths": 3.56, "electronic_permittivity": 12.7, "refractive_index_at_589_nm": 3.23, "refractive_index_at_589_nm_by_polarisation": {"at 7° from c": 3.06, "nearly perpendicular to the bc plane": 3.34, "along b": 3.29}, "birefringence_at_long_wavelengths": 0.131, "birefringence_at_589_nm": 0.284, "abbe_number": null, "onset_of_direct_absorption_at_1_per_μm_eV": 0.96, "onset_above_band_gap_eV": 0.08, "onset_of_direct_absorption_at_10_per_μm_eV": 1.21, "direct_absorption_at_589_nm_per_μm": 28, "efficiency_of_an_ideal_solar_cell_0.5_μm_thick_by_direct_absorption_percent": 27.3}, "ground_state": {"method": "r²SCAN", "program": "dft", "energy_above_hull_meV_per_atom": 19, "magnetic_order": "ferromagnetic"}, "notes_on_the_results": {"notes": ["Every transition is moved up by 0.73 eV, which makes the least direct gap 0.95 eV, as in HSE06. The band gap in HSE06 is 0.88 eV, and without phonons nothing is absorbed between the two.", "The transition across r²SCAN's least direct gap, at the zone-boundary point k = (1, 0, 0), is weak: its Kane energy 2|p|²/m is 0.06 eV, as a mean over polarisations. The first transition at that point whose mean Kane energy is 1 eV or more lies 2.10 eV higher.", "The polarisations' onsets lie close together: their spread, from where one reaches 1 per μm to where all do, is 0.06 eV.", "Up to 8 eV, the mean ε₂, smoothed by 0.1 eV, has peaks of 10 at 1.6 eV and 10 at 4.1 eV.", "Light of 589 nm lies above the direct gap, so the index there is the real part of a complex one, which we haven't tested and which can change fast with the wavelength. The mean index doesn't rise from 656 nm to 486, where it is 3.29 and 2.81, so it has no Abbe number.", "Sunlight (AM1.5G) offers 52.1 mA/cm² above the band gap of 0.88 eV, of which a film 500 nm thick on a mirror, with no reflection at its front, absorbs 50.0 by direct transitions. With only the radiative loss of a perfect absorber with that gap, a film's efficiency would be 27.3%. That is as uncertain as the absorption near the edge.", "The shift exceeds the gap that it corrects, so the strength of the absorption near the edge is uncertain. Where that absorption is strong, the index is uncertain too, even at long wavelengths. In a magnet one shift for all transitions is crude, and those within an ion's own shell, which colour many such crystals, are missing.", "The remaining notes are on the crystal's structure and ground state.", "The crystal's relaxation began in space group C2/m with 14 atoms in the primitive cell, and didn't keep that symmetry.", "Calculated moments can open a gap as narrow as this crystal's in one that is really a metal, as r²SCAN's do in TaSe₂, though a real gap may also be wider."]}, "run_times": {"this_property": ["HSE06 single point with band energies, 4 runs (14 atoms, 36 k-points, spin-polarised): from 2.6 min (bands at 3 k-points) to 6.1 min (bands at 15 k-points) on 16 vCPUs (Intel Xeon), summing to 17 min.", "PBEsol+U single point, 6 runs (14 atoms, 10 k-points, spin-polarised): 10 to 21 s each on 4 vCPUs (Intel Xeon), summing to 99 s.", "PBEsol+U search for the lowest filling of the orbitals (14 atoms, 10 k-points, spin-polarised, light settings): 2.9 min on 4 vCPUs (Intel Xeon).", "r²SCAN single point with independent-particle optics (14 atoms, 150 k-points, 75-point k-mesh for the optics, 188 bands, k·p interpolation between the k-points, spin-polarised): 3.8 min on 16 vCPUs (Intel Xeon).", "r²SCAN single point with independent-particle optics (14 atoms, 150 k-points, 1 k-point for the optics, 43 empty bands, spin-polarised): 13 min on 16 vCPUs (Intel Xeon).", "Together these used 9.2 vCPU-hours."]}}